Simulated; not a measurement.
{"formula": "Cs2SbH", "space_group": "Pnma", "property": "electric field gradients and quadrupole couplings", "method": {"name": "r²SCAN+rVV10", "program": "dft", "known_error": "In our tests on 74 crystals, 83 quadrupole couplings of various elements lay typically 10% from the measured ones, and within 25% four times in five, though small ones can be far off."}, "notes": ["The gradients are for atoms at rest. Vzz is the tensor's principal value of largest size. A coupling is the size of eQVzz/h, for the isotope's tabulated quadrupole moment Q (Stone, IAEA, INDC(NDS)-0833, 2021).", "Spin–orbit coupling is left out, which can move the gradients at and beside Sb. In our tests it moved some heavy elements' by next to nothing, and Bi's in Bi₂Se₃ by over half.", "Our tests had no ²H.", "The remaining notes are on the crystal's structure and ground state.", "The gap in r²SCAN+rVV10 is typically 20 to 30% too narrow, by our tests."], "structure": {"cell": {"a": 12.713, "b": 9.281, "c": 6.338}, "sites": [["Cs", "8d", 0.1281, 0.0007, 0.2259], ["Sb", "4c", 0.3777, 0.25, 0.2277], ["H", "4c", 0.2807, 0.25, 0.4217]], "relaxed_in": "r²SCAN+rVV10", "starting_structure": "a guess, made by putting other elements into another crystal's structure, and relaxing or resizing it with learned potentials"}, "values": {"sites": {"Cs": {"Vzz_1e21_V_per_m2": -0.77, "asymmetry": 0.75, "isotope": "133Cs", "quadrupole_coupling_size_MHz": 0.064, "highest_NQR_line_MHz": 0.013}, "Sb": {"Vzz_1e21_V_per_m2": 47.7, "asymmetry": 0.02, "Vzz_axis": "towards a neighbouring H", "isotope": "121Sb", "quadrupole_coupling_size_MHz": 626, "highest_NQR_line_MHz": 188}, "H": {"Vzz_1e21_V_per_m2": 1.05, "asymmetry": 0.01, "isotope": "2H", "quadrupole_coupling_size_MHz": 0.072, "highest_NQR_line_MHz": 0.054}}}, "ground_state": {"method": "r²SCAN+rVV10", "program": "dft", "energy_above_hull_meV_per_atom": 4, "magnetic_order": "none"}, "notes_on_the_results": {"notes": ["Among the atoms of Sb, Vzz lies along 2 different directions.", "By Löwdin's projections, Sb's p orbital along the axis of Vzz holds 0.85 electrons, and the two across it 1.49 each on average. These counts move charge from anions to cations, so they compare only between sites with like neighbours, and to about 0.03 electron. In our tests such counts followed large changes of a gradient, but not always those of about 10%."]}, "run_times": {"this_property": ["r²SCAN+rVV10 single point with electric field gradients (16 atoms, 48 k-points): 14 s on 16 vCPUs (Intel Xeon).", "r²SCAN+rVV10 single point (16 atoms, 48 k-points): 12 s on 16 vCPUs (AMD EPYC).", "Together these used 6.9 vCPU-minutes."]}}